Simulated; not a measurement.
{"formula": "Sr3Cu3(PO4)4", "space_group": "C2/c", "property": "refractive index and optical absorption", "method": {"name": "r²SCAN by independent particles, moved to HSE06's gap, without excitons, local fields, phonons or spin–orbit coupling", "program": "dft", "known_error": "We have no test on magnets, and in our tests on 54 other crystals with direct gaps over 1.2 eV, it missed the refractive index measured below the gap by 3% on average."}, "notes": ["The onsets share the error of HSE06's gap. In our tests on nine magnetic oxides of copper, HSE06's gap was always wider than the measured one, by 1.4 eV on average.", "The remaining notes are on the crystal's structure and ground state.", "r²SCAN can choose the wrong magnetic order, or give one to a crystal that really has none."], "caution": "Some of these results are doubtful; see the notes after them.", "values": {"refractive_index_at_long_wavelengths": 1.67, "electronic_permittivity": 2.8, "refractive_index_at_589_nm": 1.7, "refractive_index_at_589_nm_by_polarisation": {"at 48° from a": 1.68, "along b": 1.68, "at 20° from c": 1.73}, "birefringence_at_long_wavelengths": 0.048, "birefringence_at_589_nm": 0.056, "abbe_number": 37, "onset_of_direct_absorption_at_1_per_μm_eV": 3.79, "onset_above_band_gap_eV": 0.22, "onset_of_direct_absorption_at_10_per_μm_eV": 4.37, "direct_absorption_at_589_nm_per_μm": 0, "efficiency_of_an_ideal_solar_cell_0.5_μm_thick_by_direct_absorption_percent": 0.2}, "structure": {"cell": {"a": 18.144, "b": 4.923, "c": 17.304, "beta": 117.23}, "sites": [["Sr", "4e", 0, 0.215, 0.25], ["Sr", "8f", 0.1518, 0.1922, 0.138], ["Cu", "4c", 0.25, 0.25, 0], ["Cu", "8f", 0.1014, 0.2393, 0.4701], ["P", "8f", 0.018, 0.2991, 0.6009], ["P", "8f", 0.2198, 0.2436, 0.3808], ["O", "8f", 0.0067, 0.3903, 0.1133], ["O", "8f", 0.0485, 0.1504, 0.6872], ["O", "8f", 0.063, 0.1889, 0.9702], ["O", "8f", 0.0913, 0.2877, 0.5768], ["O", "8f", 0.1351, 0.2897, 0.3783], ["O", "8f", 0.2146, 0.0726, 0.5443], ["O", "8f", 0.2189, 0.3232, 0.296], ["O", "8f", 0.2486, 0.0542, 0.9043]], "relaxed_in": "r²SCAN", "starting_structure": "a calculated one from the Materials Project"}, "ground_state": {"method": "r²SCAN", "program": "dft", "energy_above_hull_meV_per_atom": 6, "magnetic_order": "antiferromagnetic"}, "notes_on_the_results": {"notes": ["Every transition is moved up by 2.48 eV, which makes the least direct gap 3.57 eV, as in HSE06. That is also its band gap.", "The transition across r²SCAN's least direct gap is forbidden or nearly so: its Kane energy 2|p|²/m is under 0.01 eV. No transition at that point up to 3.0 eV higher has a mean Kane energy of 1 eV.", "Some polarisation reaches 1 per μm at 3.79 eV, and each has done so by 4.05 eV. But they don't all reach it at once until 4.46 eV.", "Up to 11 eV, the mean ε₂, smoothed, has peaks of 0.92 at 4.6 eV, 1.3 at 5.6 eV, 0.66 at 6.3 eV and 0.46 at 8.0 eV.", "The shift exceeds the gap that it corrects, so the strength of the absorption near the edge is uncertain. Where that absorption is strong, the index is uncertain too, even at long wavelengths. In a magnet one shift for all transitions is crude, and those within an ion's own shell, which colour many such crystals, are missing.", "The remaining notes are on the crystal's structure and ground state.", "Without a U, the gap in r²SCAN of a compound with moments on an open d shell can be several times too narrow."]}, "run_times": {"this_property": ["HSE06 single point with band energies (104 atoms, 4 k-points, bands at 1 k-point, spin-polarised): 2.6 min on 32 vCPUs (AMD EPYC).", "r²SCAN single point with independent-particle optics (104 atoms, 32 k-points, 357 empty bands, spin-polarised): 2.1 h on 32 vCPUs (AMD EPYC).", "r²SCAN single point with independent-particle optics (104 atoms, 32 k-points, 1 k-point for the optics, 190 empty bands, spin-polarised): 12 min on 16 vCPUs (AMD EPYC).", "Together these used 71 vCPU-hours."]}}